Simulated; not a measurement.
{"formula": "AgMn(PO4)2", "space_group": "C2/m", "property": "lattice thermal conductivity", "of": {"temperature_K": 300}, "method": {"name": "harmonic phonons by finite displacements in r²SCAN+U", "program": "Our DFT code for the forces and phonopy 4.13 for the interpolation, with our own scripts for the force constants and sums", "known_error": "In our tests of r²SCAN, 11 of 136 crystals with a measured structure had an imaginary mode, and in 7 crystals whose lowest mode was at 20i to 73i cm⁻¹, VASP's lay within 9 cm⁻¹ of it."}, "notes": ["Wavevectors q are in the reciprocal axes of the conventional cell.", "The remaining notes are on the crystal's structure and ground state.", "r²SCAN+U can choose the wrong magnetic order, or give one to a crystal that really has none."], "caution": "The crystal's structure or ground state is in some doubt; see the notes after the results.", "structure": {"cell": {"a": 7.857, "b": 5.169, "c": 6.829, "beta": 93.26}, "sites": [["Ag", "2a", 0, 0, 0], ["Mn", "2c", 0, 0, 0.5], ["P", "4i", 0.3451, 0, 0.2826], ["O", "4i", 0.2299, 0, 0.4546], ["O", "4i", 0.2585, 0, 0.0793], ["O", "8j", 0.0374, 0.2556, 0.7007]], "relaxed_in": "r²SCAN+U (U = 1.7 eV on Mn)", "starting_structure": "a calculated one, made by putting other elements into a structure from the Materials Project or the Crystallography Open Database and relaxing it with the learned potential PET-OMat"}, "values": {"conductivity_W_per_m_K": null}, "ground_state": {"method": "r²SCAN+U", "program": "our DFT code", "energy_above_hull_meV_per_atom": 16, "magnetic_order": "antiferromagnetic"}, "notes_on_the_results": {"notes": ["No conductivity was calculated, since the Boltzmann equation needs every phonon to be real.", "There are imaginary modes at 1 of the 6 wavevectors that were calculated. The lowest calculated mode is 72i cm⁻¹ at the zone-boundary point q = (1, 0, 0). It has 99% of its kinetic energy on O. O moves furthest. So the crystal would distort at 0 K, unless zero-point motion prevents it. Heat can make such a structure stable, which harmonic phonons can't show.", "The remaining notes are on the crystal's structure and ground state.", "The crystal has moments on Ag, which has no U, and in our tests on such compounds the gap in r²SCAN+U was typically a third of HSE06's."]}, "run_times": {"this_property": ["Our DFT code, r²SCAN+U single point, 101 runs (spin-polarised): from 26 s (24 atoms, 192 k-points) to 1.9 min (48 atoms, 96 k-points) on 16 vCPUs (AMD EPYC), summing to 2.1 h.", "Our DFT code, PBEsol+U single point, 12 runs (24 atoms, spin-polarised): from 13 s (24 k-points, light settings) to 24 s (36 k-points) on 4 vCPUs (AMD EPYC), summing to 3.5 min.", "Our DFT code, PBEsol+U single point, 2 runs (24 atoms, spin-polarised): 14 s (144 k-points) and 22 s (192 k-points) on 16 vCPUs (AMD EPYC).", "Our DFT code, PBEsol+U search for the lowest filling of the orbitals, 2 runs (24 atoms, 12 k-points, spin-polarised, light settings): 10 s each on 4 vCPUs (AMD EPYC).", "Our DFT code, PBEsol+U relaxation (24 atoms, 72 k-points, spin-polarised, 7 steps): 21 s on 16 vCPUs (AMD EPYC).", "Our DFT code, PBEsol+U single point with band energies, 2 runs (24 atoms, 144 k-points, spin-polarised): 11 s (bands at 5 k-points) and 30 s (bands at 160 k-points) on 16 vCPUs (AMD EPYC).", "phonopy, phonon spectrum and thermal properties from given force constants (12 atoms): 1 s on 4 vCPUs (AMD EPYC).", "phonopy, phonon density of states from given force constants (12 atoms): 1 s on 4 vCPUs (AMD EPYC).", "Together these used 34 vCPU-hours."]}}